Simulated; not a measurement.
{"step": "CH3O* → HCHO* + H*", "face": "δ-Ni₂Si(100)", "about": "Part of a network of reactions for the thermal atomic layer deposition of Ni2Si on itself. The slab was cut from the crystal at rev-vdW-DF2's lattice (a = 5.016, b = 3.715, c = 7.040 Å), and is 6.9 Å thick, with its lowest 44% of atoms held and Ni outermost. In rev-vdW-DF2 it had the lowest surface energy, by only 1 to 3%, of 57 endings of 9 low-index faces that aren't polar, each in its smallest cell, at chemical potentials midway between those of the film's equilibria with its two neighbouring solids. In rev-vdW-DF2's tests of this slab with Cl, CO and an adatom, a finer k-mesh than the energies' moved an energy of adsorption by up to 0.007 eV (0.5%), a wider cell (where the site was the same) by 0.009 eV (0.7%), and more held layers by 0.07 eV (5.0%), where the percentages are of those energies' mean size. The film is taken to be this form of the crystal, though it may grow in another, or be amorphous.", "method": "Plane-wave PAW DFT in our DFT code. rev-vdW-DF2 made the structures and vibrations, from starts that learned potentials proposed, and r²SCAN+rVV10, optB88-vdW and RPBE are single points on those structures. optB88-vdW is close kin to rev-vdW-DF2, so their agreement shows little, and RPBE has no dispersion, so it binds large fragments too weakly. A star marks what is adsorbed. Each fragment is alone in its cell on a clean face, where a film that grows is crowded and rough. Energies are electronic, with no zero-point energy unless they say so. The slab is Ni48Si24, with its lowest 32 atoms held, in a cell of 1.05 nm² by 22.5 Å, with a dipole correction. Its k-mesh is 2×2 shifted for structures and 3×3 for energies, which are extrapolated from a Gaussian smearing of 0.2 eV. Each energy had a search for lower electronic states. rev-vdW-DF2's also tested for a magnet, and the other methods have spin only where it found one. Wavenumbers are with the slab held still, so by the reduced mass the stretch of a bond to one of its atoms is too low, by up to about half where that atom is much the lighter. Reactants and products are each at their lowest found, and apart, from runs that aren't among those timed here. Atoms count as bonded within 1.22 times the sum of their covalent radii plus 0.1 Å, and hollows of different stacking aren't told apart.", "search": "The learned potential PET-MAD began 18 scans and 40 guesses with the bonds half made, and refined the lowest, which it also tried at 24 other places. Another learned potential climbed from 32 copies of the lowest tops. DFT tried 3 of the lowest paths, and a lower one may exist. Moves between sites and conformers are taken to be faster than the step. One calculator jumped between all these structures, which is the likely cause of any warning on its trajectory's energy.", "known_errors": ["Against 15 barriers of small molecules on Ru, Rh, Ir and NiAl, derived from measurements (three are those of functionals that match molecular beams, one of them RPBE), the mean absolute error was 0.41 eV (46% of the mean size) in rev-vdW-DF2, 0.50 (55%) in r²SCAN+rVV10, 0.35 (39%) in optB88-vdW and 0.16 (18%) in RPBE. On average rev-vdW-DF2 put the 7 from the gas 0.56 eV (77%) too low, the 5 splittings on the surface 0.29 eV (31%) too low and the 3 recombinations 0.28 eV (22%) too high. In rev-vdW-DF2, 29 differences between them of over 0.2 eV (0.87 on average) were 58% off, and 86% had the right sign. So rev-vdW-DF2 missed our pass mark (0.2 eV and 25%, with differences under 50% off and 85% right in sign). RPBE met it. Trends between faces are barely tested. No measured case had a halogen, a precursor or a large ligand, or was on Mo or a silicide.", "A random 162 steps were searched again on PET-MAD alone, about three times as hard and from another seed. In rev-vdW-DF2 its top was over 0.1 eV lower (about 14% of a typical barrier) in 24, and that much higher in 11. Only 10 of the lower ones were converged saddles that lead to the products, and those were at most 0.5 eV lower.", "As a test of the program alone, VASP made r²SCAN+rVV10 single points on the same structures for 1099 steps of smaller fragments without spin. Its barriers differed from our DFT code's by a mean 0.004 eV (0.6% of their mean size), and by at most 0.03."], "outcome": "The top is a saddle that was converged on DFT's forces, with a negative curvature along its mode. DFT relaxations from its two sides gave the structures before and after it. Those could stop at 0.05 eV/Å, so either may be a shelf and no true minimum.", "top_above_the_reactants_eV": {"rev-vdW-DF2": 0.98, "r²SCAN+rVV10": 1.01, "optB88-vdW": 1.06, "RPBE": 1.06, "range": "0.08 eV, 8% of their mean size (0.08 eV without RPBE)"}, "reaction_energy_eV": {"rev-vdW-DF2": 0.66, "r²SCAN+rVV10": 0.66, "optB88-vdW": 0.72, "RPBE": 0.69, "range": "0.06 eV, 9% of their mean size (0.06 eV without RPBE)", "signs": "agree"}, "rates": {"about": "By transition-state theory, at kT/h over the highest in free energy of the top and the two sides, with no tunnelling, diffusion or count of equivalent paths. Where two fragments meet, a constant is per site, and is to be multiplied by both coverages. The adsorbate's atoms vibrate harmonically on a rigid slab, with imaginary modes and those under 50 cm⁻¹ raised to that, which understates the entropy of what is loosely bound.", "°C": [200, 300, 400], "forward": {"rev-vdW-DF2_zero_point_change_to_the_top_eV": -0.16, "rev-vdW-DF2_prefactor_over_the_top_at_300_°C_per_s": "3.9e+12", "log10_rate_constant_per_s": {"rev-vdW-DF2": [3.7, 5.3, 6.5], "r²SCAN+rVV10": [3.5, 5.1, 6.3], "optB88-vdW": [2.9, 4.7, 5.9], "RPBE": [2.9, 4.7, 5.9], "range": [0.8, 0.6, 0.6], "range_without_RPBE": [0.8, 0.6, 0.6]}}, "backward": {"rev-vdW-DF2_zero_point_change_to_the_top_eV": 0.01, "rev-vdW-DF2_prefactor_over_the_top_at_300_°C_per_s": "8.6e+12", "log10_rate_constant_per_s": {"rev-vdW-DF2": [9.3, 10.0, 10.4], "r²SCAN+rVV10": [9.0, 9.7, 10.2], "optB88-vdW": [9.2, 9.9, 10.4], "RPBE": [8.8, 9.5, 10.1], "range": [0.5, 0.5, 0.3], "range_without_RPBE": [0.3, 0.3, 0.2]}}}, "in_rev-vdW-DF2": {"apart": {"CH3O*": "O to 1 Ni and 1 Si", "HCHO*": "C to 1 Ni; O to 1 Si", "H*": "H to 2 Ni"}, "along_the_path": {"before": {"eV_against_the_top_on_the_structures_mesh": -0.69, "parting_C1–H2_Å": 1.14, "bonded": "O to 1 Si"}, "top": {"eV_against_the_top_on_the_structures_mesh": 0.0, "parting_C1–H2_Å": 1.74, "bonded": "C to 1 Ni; H to 1 Ni; O to 1 Si"}, "after": {"eV_against_the_top_on_the_structures_mesh": -0.39, "parting_C1–H2_Å": 2.73, "bonded": "C to 1 Ni; H to 2 Ni; O to 1 Si"}}, "at_the_top": {"bonds_to_the_slab_Å": {"C1–Ni(s)": [2.0], "H2–Ni(s)": [1.47], "O5–Si(s)": [1.7]}, "own_bonds_Å": {"C1–H3": 1.1, "C1–H4": 1.1, "C1–O5": 1.42}, "bader_charge_e": -0.88, "bader_charges_e": {"C1": 0.36, "H2": -0.05, "H3": 0.04, "H4": 0.04, "O5": -1.27}, "work_function_eV": {"clean": 4.95, "with_it": 4.79}, "d_band_centre_of_the_bonded_atoms_when_clean_eV": -1.33, "largest_move_of_a_slab_atom_Å": 0.22, "wavenumbers_cm-1": "574i 110 139 187 256 481 568 753 924 1159 1227 1414 2007 2947 3019", "structure_Å": "C1 0.00 0.00 1.76; H2 1.46 0.89 1.45; H3 0.55 -0.36 2.64; H4 -0.71 0.79 2.04; O5 -0.66 -1.11 1.17; Ni(s) 0.88 0.73 0.11; Si(s) -0.77 -1.07 -0.52"}}, "run_times": ["a search for a fragment's poses with the learned potential PET-MAD (77 atoms): 270 s on 16 vCPUs (AMD EPYC).", "a search for a step's saddles with the learned potential PET-MAD (77 atoms): 710 s on 16 vCPUs (AMD EPYC).", "rev-vdW-DF2 search for a saddle and its ends in our DFT code, with the learned potential PET-MAD choosing the steps, 2 runs (77 atoms): 448 to 744 s each on 16 vCPUs (AMD EPYC).", "rev-vdW-DF2 relaxation of a slab in our DFT code (72 atoms): 23 s on 16 vCPUs (AMD EPYC).", "rev-vdW-DF2 single point on a slab in our DFT code, with a search for lower electronic states, 3 runs (72 to 77 atoms): 21 to 954 s each on 16 vCPUs (AMD EPYC).", "r²SCAN+rVV10 single point on a slab in our DFT code, with a search for lower electronic states, 2 runs (72 to 77 atoms): 89 to 153 s each on 16 vCPUs (AMD EPYC).", "optB88-vdW single point on a slab in our DFT code, with a search for lower electronic states, 2 runs (72 to 77 atoms): 32 to 59 s each on 16 vCPUs (AMD EPYC).", "RPBE single point on a slab in our DFT code, with a search for lower electronic states, 2 runs (72 to 77 atoms): 23 to 26 s each on 16 vCPUs (AMD EPYC).", "searches for saddles and their ends with a learned potential, and not DFT (77 atoms): 28 s on one shared H100.", "rev-vdW-DF2 force constants of an adsorbate by finite differences in our DFT code (77 atoms): 527 s on 16 vCPUs (Intel Xeon)."]}